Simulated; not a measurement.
{"formula": "KF", "space_group": "Fm-3m", "property": "an error bar on a formation energy", "method": {"name": "BEEF-vdW's ensemble, starting from the crystal as relaxed in r²SCAN", "program": "VASP 6.6.1", "settings": {"compare": "elements"}, "run_in": "BEEF-vdW", "as_run": ["Energies in BEEF-vdW, by VASP. Each spread is one standard deviation over its ensemble of functionals, with the structures and densities held.", "The crystal was relaxed again in BEEF-vdW, and its volume grew by 10.2%."], "by_quantity": ["formation energy: BEEF-vdW, with its ensemble's spread"], "in_general": "The crystal, its elements and competing phases are relaxed in BEEF-vdW, a trained functional with an ensemble of variants (Wellendorff et al., 2012). Of our 124 nonmagnetic compounds, 65% had a measured enthalpy within one spread. BEEF-vdW's formation enthalpies were 0.18 eV per atom too shallow for insulators, 0.12 for carbides, nitrides and borides, and about right for intermetallics. The spread misses errors that all variants share, as in NiO. VASP gives the energies, their parts, forces and stresses, and ASE makes the ensemble's members from the parts. Our own scripts step the structures to their minima, take differences between phases, and work out the members' spread and shares."}, "notes": ["Energies in BEEF-vdW, by VASP. Each spread is one standard deviation over its ensemble of functionals, with the structures and densities held.", "It wasn't set against any competing phase."], "caution": "Some of these results are doubtful; see the notes after them.", "structure": {"cell": {"a": 5.318}, "sites": [["K", "4a", 0, 0, 0], ["F", "4b", 0.5, 0.5, 0.5]], "relaxed_in": "r²SCAN", "starting_structure": "a measured one from the Crystallography Open Database"}, "values": {"formation_energy_in_BEEF-vdW_in_eV_per_atom": "-2.869 (relaxed again to a volume 10% larger than its ground state's)", "spread_of_the_formation_energy_over_BEEF-vdW's_ensemble_in_eV_per_atom": "0.222 (relaxed again to a volume 10% larger than its ground state's)"}, "notes_on_the_results": {"notes": ["The crystal was relaxed again in BEEF-vdW, and its volume grew by 10.2%.", "Formation energy: −2.869 eV per atom, with a spread of 0.222, from bcc K (space group Im-3m) and F₂ molecules.", "In BEEF-vdW the crystal relaxed again to a volume 10% larger than its ground state's. So a difference from a value for the ground state's structure may be partly the structure's."], "on_the_method": {"uncertainty_of_the_calculation": {"formation energy": "0.22 eV per atom"}}}, "run_times": {"this_calculation": ["VASP, BEEF-vdW single point, 2 runs (2 atoms): 8 s (5×5×5 k-mesh, light settings) and 13 s (8×8×8 k-mesh) on 16 vCPUs (AMD EPYC).", "The learned potential PET-OMat, finite-difference Hessian to precondition DFT's relaxation (2 atoms): 11 s on 4 vCPUs (AMD EPYC).", "VASP, BEEF-vdW relaxation (2 atoms, 5×5×5 k-mesh, 4 steps): 26 s on 16 vCPUs (AMD EPYC).", "VASP, BEEF-vdW single point with its error ensemble, 3 runs: from 9 s (2 atoms, 8×8×8 k-mesh) to 3.0 min (2 atoms, 1 k-point) on 16 vCPUs, summing to 3.5 min.", "Together these used 69 vCPU-minutes."]}}